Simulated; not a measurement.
{"formula": "CuAu3F9", "space_group": "C222_1", "property": "band gap", "method": {"name": "HSE06, without phonons or spin–orbit coupling, but for the values that name the coupling", "program": "dft", "known_error": "In our tests on 44 magnetic insulators of 3d metals, HSE06 missed the measured gap, mostly an edge of absorption, by 0.7 eV on average, and was usually too wide."}, "notes": ["The least direct gap is taken within one spin.", "HSE06's band edges were sought on its k-mesh, at points where the ground state's bands lie at or near their edges, and where its own levels pointed to a narrower gap. So a place that symmetry doesn't fix is usually taken from those bands, and is only rough.", "That is with the moments along c, and is only an estimate, since a magnet's band edges may be other states in the two methods.", "Coordinates of k are in the reciprocal axes of the conventional cell.", "The remaining notes are on the crystal's structure and ground state.", "r²SCAN can choose the wrong magnetic order, or give one to a crystal that really has none."], "caution": "The crystal's structure or ground state is in some doubt; see the notes after the results.", "values": {"band_gap_eV": 1.92, "gap_type": "indirect, but nearly direct", "valence_top_at": "near k = (0.04, 0.06, 0.41)", "conduction_bottom_at": "zone-boundary point k = (0, 0, 0.5)", "least_direct_gap_eV": 1.95, "least_direct_gap_at": "near k = (0.04, 0.06, 0.41)", "band_gap_with_spin_orbit_eV": 1.94, "sizes_of_the_largest_moments_within_atomic_spheres_μB": {"Cu": 0.83}}, "structure": {"cell": {"a": 9.136, "b": 12.258, "c": 6.788}, "sites": [["Cu", "4a", 0.2452, 0, 0], ["Au", "4a", 0.7507, 0, 0], ["Au", "8c", 0.0075, 0.2527, 0.5586], ["F", "4b", 0, 0.2811, 0.25], ["F", "8c", 0.0588, 0.1035, -0.0041], ["F", "8c", 0.0797, 0.4028, 0.5829], ["F", "8c", 0.2432, 0.1429, 0.3841], ["F", "8c", 0.2453, 0.4297, 0.2546]], "relaxed_in": "r²SCAN", "starting_structure": "a calculated one from the Alexandria database"}, "ground_state": {"method": "r²SCAN", "program": "dft", "energy_above_hull_meV_per_atom": 65, "band_gap_eV": 0.67, "band_gap_with_spin_orbit_eV": 0.69, "magnetic_order": "ferromagnetic", "kind_of_order_is_decided_in_this_method": false}, "notes_on_the_results": {"notes": ["At their nearest, the two edges' k-points lie 0.09 Å⁻¹ apart.", "Both edges belong to the minority spin.", "The gap with spin–orbit coupling is HSE06's, plus the 0.02 eV that the coupling adds to the gap in r²SCAN on this structure.", "The remaining notes are on the crystal's structure and ground state.", "The magnetic order is undecided, since the lowest states are too close to rank with confidence."]}, "run_times": {"this_property": ["HSE06 single point with band energies (26 atoms, 3×3×3 k-mesh, bands at 8 k-points, spin-polarised): 2.4 min on 16 vCPUs (AMD EPYC)."]}}